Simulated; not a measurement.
{"formula": "LuFe2", "space_group": "P6_3/mmc", "property": "optical response and colour of a metal", "method": {"name": "r²SCAN", "program": "dft", "known_error": "In our tests on 21 metals, its reflectance near 633 nm missed the measured one by 4 percentage points in the median, but by 19 to 28 in copper, TiN and AuAl₂, and in an earlier test by 38 in VN."}, "notes": ["The spectrum is that of independent particles, without local fields or spin–orbit coupling. The free electrons' damping isn't calculated, but taken as 0.1 eV. The transitions between bands are smeared by 0.1 eV, and their lifetimes, which would smooth peaks and dips, are left out.", "A reflectance is a flat surface's at normal incidence, and the colour is that of its mirror reflection in daylight. They and ε are means over polarisations. The film is free-standing and has that mean ε, and the sunlight is AM1.5G. The sphere is far smaller than the wavelength, and a value for a range is a mean over photon energy.", "These are the figures of the magnetic order that is given, and can change much with that order. The plasma energy and colour can be far off if the moments are false.", "The lowest plasmon is taken as the first energy at which ε₁ rises through zero with an ε₂ under 2, or under 5 if that zero is sharp. The strongest peak of energy loss can lie far higher. Over 8 eV ε₁ often grazes zero, so the plasmon can be many eV wide, and another zero could have counted. Its energy hasn't been tested against measurement.", "The remaining notes are on the crystal's structure and ground state.", "r²SCAN puts the magnetic metals Cr, Fe and Co too low in energy beside many of their compounds, so one that has been made can seem unstable, most of all where that element is among its competing phases.", "r²SCAN can give a metal moments that are too large, or that the real one lacks, and can choose the wrong order."], "caution": "The crystal's structure or ground state is in some doubt; see the notes after the results.", "structure": {"cell": {"a": 5.119, "c": 8.338}, "sites": [["Lu", "4f", "1/3", "2/3", 0.0631], ["Fe", "2a", 0, 0, 0], ["Fe", "6h", 0.8359, 0.6718, 0.25]], "relaxed_in": "r²SCAN", "starting_structure": "a calculated one from the Materials Project"}, "values": {"unscreened_plasma_energy_of_free_electrons_eV": 2.89, "least_unscreened_plasma_energy_over_polarisations_eV": 2.75, "polarisation_of_plasmon_and_onset": "none, as they are those of the mean ε", "lowest_plasmon_eV": 15.95, "interband_onset_eV": null, "reflectance_percent": {"450 nm": 54, "550 nm": 56, "633 nm": 55, "650 nm": 55}, "permittivity_at_633_nm": {"ε1": 1.0, "ε2": 22}, "interband_ε2": {"0.5 eV": 56, "0.75 eV": 51, "1 eV": 40, "1.25 eV": 24, "1.5 eV": 23, "2 eV": 22, "3 eV": 13, "5 eV": 5.9}, "colour_CIELAB": {"L*": 79, "a*": -1, "b*": 2, "C*": 2}, "sunlight_absorbed_by_an_opaque_piece_percent": 42, "daylight_through_a_10_nm_film_percent": 21, "width_of_hyperbolic_range_eV": 0.0, "absorption_of_a_small_sphere_in_water_um2_per_um3": {"400 to 700 nm": 15, "700 to 1350 nm": 5.3}, "mean_interband_ε2_from_800_to_2500_nm": 38}, "ground_state": {"method": "r²SCAN", "program": "dft", "energy_above_hull_meV_per_atom": 20, "magnetic_order": "ferromagnetic"}, "notes_on_the_results": {"notes": ["The free electrons' plasma energy is 2.89 eV (3.0 across c and 2.8 along c). The mean ε₁ first rises through zero at 0.64 eV, but with an ε₂ of 54 that is too damped to count as a plasmon. The lowest zero that is sharp, or has little loss, is the plasmon at 15.95 eV.", "The mean ε₂ of the transitions between bands is already over 1 at 0.3 eV, the lowest energy that is looked at, so no onset is given. A clear window, in which it stays under 1 just above the plasmon, is looked for only where the plasmon lies under 5 eV.", "The absorption of a small sphere of it in water has no strong, clear peak between 0.5 and 5 eV, but rises to 89 μm² per μm³ by 5 eV. The sphere's plasmon needs ε₁ near −3.5 and a small ε₂.", "From 1.26 eV to 1.50 eV, ε₁ is negative for one polarisation and positive for another, and that is the widest of several such stretches. But to count as hyperbolic it has to be larger in size than ε₂ in both, and no such range is 0.05 eV wide. Within that stretch it comes nearest at 1.37 eV, where ε is 3.7 + 23i across c and −3.8 + 25i along c.", "The remaining notes are on the crystal's structure and ground state.", "Another structure of this formula, one from the Materials Project in space group Fd-3m, lies 15 meV per atom below the crystal."]}, "run_times": {"this_property": ["r²SCAN single point with independent-particle optics (12 atoms, 600 k-points, 241 bands, k·p interpolation between the k-points, spin-polarised): 3.1 min on 16 vCPUs (AMD EPYC)."]}}